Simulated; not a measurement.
{"step": "Al(N(CH3)2)(CH3)2* → Al(N(CH3)2)(CH3)* + CH3*", "face": "Al₃Sc(111)", "about": "Part of a network of reactions for the thermal atomic layer deposition of Al3Sc on itself. The slab was cut from the crystal at rev-vdW-DF2's lattice (a = 4.094 Å), and is 7.3 Å thick, with its lowest 50% of atoms held and Al and Sc outermost. In rev-vdW-DF2 it had the lowest surface energy of 9 endings of 5 low-index faces that aren't polar, each in its smallest cell, at chemical potentials midway between those of the film's equilibria with its two neighbouring solids. In rev-vdW-DF2's tests of this slab with Cl, CO and an adatom, a finer k-mesh than the energies' moved an energy of adsorption by up to 0.03 eV (2.3%), a wider cell (where the site was the same) by 0.04 eV (2.8%), and more held layers by 0.11 eV (7.6%), where the percentages are of those energies' mean size.", "method": "Plane-wave PAW DFT in our DFT code. rev-vdW-DF2 made the structures and vibrations, from starts that learned potentials proposed, and r²SCAN+rVV10, optB88-vdW and RPBE are single points on those structures. optB88-vdW is close kin to rev-vdW-DF2, so their agreement shows little, and RPBE has no dispersion, so it binds large fragments too weakly. A star marks what is adsorbed. Each fragment is alone in its cell on a clean face, where a film that grows is crowded and rough. Energies are electronic, with no zero-point energy unless they say so. The slab is Al48Sc16, with its lowest 32 atoms held, in a cell of 1.16 nm² by 25 Å, with a dipole correction. Its k-mesh is 2×2 shifted for structures and 3×3 shifted for energies, which are extrapolated from a Gaussian smearing of 0.2 eV. Each energy had a search for lower electronic states. rev-vdW-DF2's also tested for a magnet, and the other methods have spin only where it found one. Wavenumbers are with the slab held still, so by the reduced mass the stretch of a bond to one of its atoms is too low, by up to about half where that atom is much the lighter. Reactants and products are each at their lowest found, and apart, from runs that aren't among those timed here. Free molecules and solids were relaxed in rev-vdW-DF2 too, in cells and meshes of their own, and each method has one cutoff for them and the slab. Atoms count as bonded within 1.22 times the sum of their covalent radii plus 0.1 Å, and hollows of different stacking aren't told apart.", "search": "The learned potential PET-MAD began 18 scans and 40 guesses with the bonds half made, and refined the lowest, which it also tried at 24 other places. Another learned potential climbed from 32 copies of the lowest tops. DFT tried 2 of the lowest paths, and a lower one may exist. Moves between sites and conformers are taken to be faster than the step. One calculator jumped between all these structures, which is the likely cause of any warning on its trajectory's energy.", "known_errors": ["Against 15 barriers of small molecules on Ru, Rh, Ir and NiAl, derived from measurements (three are those of functionals that match molecular beams, one of them RPBE), the mean absolute error was 0.41 eV (46% of the mean size) in rev-vdW-DF2, 0.50 (55%) in r²SCAN+rVV10, 0.35 (39%) in optB88-vdW and 0.16 (18%) in RPBE. On average rev-vdW-DF2 put the 7 from the gas 0.56 eV (77%) too low, the 5 splittings on the surface 0.29 eV (31%) too low and the 3 recombinations 0.28 eV (22%) too high. In rev-vdW-DF2, 29 differences between them of over 0.2 eV (0.87 on average) were 58% off, and 86% had the right sign. So rev-vdW-DF2 missed our pass mark (0.2 eV and 25%, with differences under 50% off and 85% right in sign). RPBE met it. Trends between faces are barely tested. No measured case had a halogen, a precursor or a large ligand, or was on Mo or a silicide.", "In all 26 whole reactions that were checked against tabulated enthalpies (of metal halides, carbonyls and RuO₄), all four methods put the way from the gaseous precursor to the film too far uphill, by a mean 1.6 to 1.9 eV a molecule (47% to 57% of the mean size). Their spread doesn't show this error, and how it's shared among the steps is unknown.", "A random 162 steps were searched again on PET-MAD alone, about three times as hard and from another seed. In rev-vdW-DF2 its top was over 0.1 eV lower (about 14% of a typical barrier) in 24, and that much higher in 11. Only 10 of the lower ones were converged saddles that lead to the products, and those were at most 0.5 eV lower.", "As a test of the program alone, VASP made r²SCAN+rVV10 single points on the same structures for 1099 steps of smaller fragments without spin. Its barriers differed from our DFT code's by a mean 0.004 eV (0.6% of their mean size), and by at most 0.03."], "outcome": "The top is a saddle that was converged on DFT's forces, with a negative curvature along its mode. DFT relaxations from its two sides gave the structures before and after it. Those could stop at 0.05 eV/Å, so either may be a shelf and no true minimum.", "top_above_the_reactants_eV": {"rev-vdW-DF2": 0.53, "r²SCAN+rVV10": 0.52, "optB88-vdW": 0.57, "RPBE": 0.57, "range": "0.05 eV, 9% of their mean size (0.05 eV without RPBE)"}, "top_above_the_free_molecule_eV": {"rev-vdW-DF2": -1.12, "r²SCAN+rVV10": -1.24, "optB88-vdW": -1.14, "RPBE": 0.17, "range": "1.41 eV, 154% of their mean size (0.12 eV without RPBE)", "signs": "differ, but only by RPBE's"}, "reaction_energy_eV": {"rev-vdW-DF2": -0.11, "r²SCAN+rVV10": -0.13, "optB88-vdW": -0.06, "RPBE": -0.14, "range": "0.08 eV, 73% of their mean size (0.07 eV without RPBE)", "signs": "agree"}, "rates": {"about": "By transition-state theory, at kT/h over the highest in free energy of the top and the two sides, with no tunnelling, diffusion or count of equivalent paths. Where two fragments meet, a constant is per site, and is to be multiplied by both coverages. The adsorbate's atoms vibrate harmonically on a rigid slab, with imaginary modes and those under 50 cm⁻¹ raised to that, which understates the entropy of what is loosely bound.", "°C": [200, 300, 400], "forward": {"rev-vdW-DF2_zero_point_change_to_the_top_eV": -0.04, "rev-vdW-DF2_prefactor_over_the_top_at_300_°C_per_s": "6.8e+12", "log10_rate_constant_per_s": {"rev-vdW-DF2": [7.5, 8.5, 9.2], "r²SCAN+rVV10": [7.6, 8.6, 9.2], "optB88-vdW": [7.1, 8.1, 8.9], "RPBE": [7.2, 8.2, 8.9], "range": [0.5, 0.5, 0.3], "range_without_RPBE": [0.5, 0.5, 0.3]}}, "backward": {"rev-vdW-DF2_zero_point_change_to_the_top_eV": -0.01, "rev-vdW-DF2_prefactor_over_the_top_at_300_°C_per_s": "1.3e+12", "log10_rate_constant_per_s": {"rev-vdW-DF2": [5.4, 6.6, 7.4], "r²SCAN+rVV10": [5.2, 6.4, 7.3], "optB88-vdW": [5.4, 6.6, 7.4], "RPBE": [4.6, 5.9, 6.9], "range": [0.8, 0.7, 0.5], "range_without_RPBE": [0.2, 0.2, 0.1]}}, "from_the_gas": {"about": "Of an ideal gas that is trapped at every collision, and then either leaves or takes this step, on 15 sites a nm².", "collisions_per_site_and_s_at_10_Pa": [8000.0, 7300.0, 6700.0], "log10_chance_per_collision": {"rev-vdW-DF2": [0.0, 0.0, 0.0], "r²SCAN+rVV10": [0.0, 0.0, 0.0], "optB88-vdW": [0.0, 0.0, 0.0], "RPBE": [-8.6, -8.2, -7.9], "range": [8.6, 8.2, 7.9], "range_without_RPBE": [0.0, 0.0, 0.0]}}}, "in_rev-vdW-DF2": {"apart": {"Al(N(CH3)2)(CH3)2*": "Al to 2 Al and 1 Sc; C to 1 Sc; N to 1 Al", "Al(N(CH3)2)(CH3)*": "Al to 2 Al and 1 Sc; N to 1 Sc", "CH3*": "C to 1 Al and 1 Sc; H to 1 Sc"}, "along_the_path": {"before": {"eV_against_the_top_on_the_structures_mesh": -0.45, "parting_Al1–C2_Å": 1.99, "bonded": "Al to 2 Al and 1 Sc; N to 1 Sc"}, "top": {"eV_against_the_top_on_the_structures_mesh": 0.0, "parting_Al1–C2_Å": 2.46, "bonded": "Al to 2 Al and 1 Sc; C to 1 Al; N to 1 Sc"}, "after": {"eV_against_the_top_on_the_structures_mesh": -0.27, "parting_Al1–C2_Å": 3.35, "bonded": "Al to 2 Al and 1 Sc; C to 1 Al and 1 Sc; H to 1 Sc; N to 1 Sc"}}, "at_the_top": {"bonds_to_the_slab_Å": {"Al1–Al(s)": [2.62, 2.74], "Al1–Sc(s)": [2.93], "C2–Al(s)": [2.17], "N14–Sc(s)": [2.36]}, "own_bonds_Å": {"Al1–C2": 2.46, "Al1–C6": 1.97, "Al1–N14": 1.91, "C10–N14": 1.47, "N14–C15": 1.48}, "bader_charge_e": "not given, as its basins were doubtful", "work_function_eV": {"clean": 4.43, "with_it": 3.89}, "d_band_centre_of_the_bonded_atoms_when_clean_eV": 1.95, "largest_move_of_a_slab_atom_Å": 0.22, "wavenumbers_cm-1": "161i 66 77 91 114 127 148 164 169 186 204 228 242 268 289 328 349 422 524 588 607 623 655 662 894 1021 1075 1087 1126 1174 1202 1214 1356 1383 1392 1396 1407 1410 1418 1430 1434 1449 2805 2840 2858 2866 2915 2917 2924 2972 2974 2988 2992 3003", "structure_Å": "Al1 0.00 0.00 2.12; C2 -0.22 -2.45 2.08; H3 0.12 -1.93 3.01; H4 0.52 -3.28 2.08; H5 -1.20 -2.87 2.33; C6 1.23 0.24 3.64; H7 0.78 -0.06 4.61; H8 1.52 1.30 3.73; H9 2.15 -0.34 3.50; C10 -2.75 -0.23 3.07; H11 -2.80 -1.22 2.59; H12 -2.48 -0.37 4.13; H13 -3.76 0.21 3.02; N14 -1.78 0.64 2.38; C15 -1.75 1.93 3.11; H16 -1.55 1.77 4.19; H17 -2.72 2.45 3.01; H18 -0.97 2.60 2.70; Sc(s) -1.88 0.83 0.03; Al(s) 1.05 0.81 -0.14; Al(s) -0.47 -1.73 0.05"}}, "notes": ["No barrier was sought between the gas and its adsorbed state."], "run_times": ["a search for a fragment's poses with the learned potential PET-MAD (82 atoms): 830 s on 16 vCPUs (AMD EPYC).", "a search for a step's saddles with the learned potential PET-MAD (82 atoms): 960 s on 16 vCPUs (AMD EPYC).", "rev-vdW-DF2 search for a saddle and its ends in our DFT code, with the learned potential PET-MAD choosing the steps (82 atoms): 323 s on 16 vCPUs (AMD EPYC).", "rev-vdW-DF2 relaxation of a slab in our DFT code (64 atoms): 17 s on 16 vCPUs (AMD EPYC).", "rev-vdW-DF2 single point on a slab in our DFT code, with a search for lower electronic states, 3 runs (64 to 82 atoms): 14 to 365 s each on 16 vCPUs (AMD EPYC, Intel Xeon).", "r²SCAN+rVV10 single point on a slab in our DFT code, with a search for lower electronic states, 2 runs (64 to 82 atoms): 59 to 69 s each on 16 vCPUs (AMD EPYC).", "optB88-vdW single point on a slab in our DFT code, with a search for lower electronic states, 2 runs (64 to 82 atoms): 23 s each on 16 vCPUs (AMD EPYC).", "RPBE single point on a slab in our DFT code, with a search for lower electronic states, 2 runs (64 to 82 atoms): 12 to 24 s each on 16 vCPUs (AMD EPYC).", "searches for saddles and their ends with a learned potential, and not DFT (82 atoms): 23 s on one shared H100.", "rev-vdW-DF2 force constants of an adsorbate by finite differences in our DFT code, 3 runs (82 atoms): 301 to 371 s each on 16 vCPUs (AMD EPYC)."]}